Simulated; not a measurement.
{"formula": "HfVMn4", "space_group": "R3m", "property": "plasma frequency and Fermi velocity", "method": {"name": "r²SCAN", "program": "The DFT code and BoltzTraP2 26.3.1", "known_error": "In our tests on 28 metals, its plasma frequencies missed the measured ones by 13% in the median and were mostly too high, most of all in the magnets Fe and FeSn, at 1.7 and 2.6 times the measured."}, "notes": ["BoltzTraP2 interpolated the bands from 264 irreducible k-points. The sums over the Fermi surface are at 300 K, without spin–orbit coupling. The plasma frequency is Drude's, unscreened. All electrons are taken to have one mean free path λ, which isn't calculated. Correlations that make electrons heavier are left out.", "These are the figures of the magnetic order that is given, and can change much with that order.", "The remaining notes are on the crystal's structure and ground state.", "r²SCAN can give a metal moments that are too large, or that the real one lacks, and can choose the wrong order.", "r²SCAN's large moments on Mn made several metals' volumes over 5% too large in our tests."], "values": {"plasma_frequency_eV": 3.43, "rms_fermi_velocity_1e5_m_per_s": 3.03, "resistivity_times_mean_free_path_1e-16_ohm_m2": 13.5, "lowest_plasma_frequency_eV": 3.25, "highest_plasma_frequency_eV": 3.75, "resistivity_times_mean_free_path_along_best_axis_1e-16_ohm_m2": 11.2, "resistivity_times_mean_free_path_along_worst_axis_1e-16_ohm_m2": 15.1, "spin_polarisation_of_current_percent": 31}, "structure": {"cell": {"a": 5.117, "c": 11.791}, "sites": [["Hf", "3a", 0, 0, 0], ["V", "3a", 0, 0, 0.2547], ["Mn", "3a", 0, 0, 0.6282], ["Mn", "9b", 0.1669, 0.8331, 0.4614]], "relaxed_in": "r²SCAN", "starting_structure": "a calculated one from the Alexandria database"}, "ground_state": {"method": "r²SCAN", "program": "dft", "energy_above_hull_meV_per_atom": 140, "magnetic_order": "ferrimagnetic"}, "notes_on_the_results": {"notes": ["The plasma frequency is 3.25 eV in the ab plane and 3.75 along c, with a root mean square of 3.43.", "The resistivity times λ is 15.1 × 10⁻¹⁶ Ω m² in the ab plane and 11.2 along c, with a harmonic mean of 13.5.", "The mean plasma frequency is 2.77 eV for the majority spin and 2.01 eV for the minority spin, which add in squares. In these sums the two spins have 0.40 and 0.32 states per eV and atom, with root-mean-square velocities of 3.29 and 2.67 × 10⁵ m/s. With one relaxation time, the current's spin polarisation is 31%, in favour of the majority spin.", "The remaining notes are on the crystal's structure and ground state.", "The crystal's relaxation began in space group F-43m with 6 atoms in the primitive cell, and didn't keep that symmetry."]}, "run_times": {"this_property": ["r²SCAN single point with band energies, 3 runs (6 atoms, 10×10×10 k-mesh, spin-polarised): from 16 s (bands at 111 k-points) to 40 s (bands at 320 k-points) on 16 vCPUs, summing to 74 s.", "BoltzTraP2, band interpolation and Boltzmann transport, 2 runs (6 atoms, 10 bands): 7 s (264 irreducible k-points) and 8 s (111 irreducible k-points) on 4 vCPUs (AMD EPYC).", "Together these used 21 vCPU-minutes."]}}